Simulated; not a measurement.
{"formula": "WAlGe", "space_group": "I4mm", "property": "optical response and colour of a metal", "method": {"name": "r²SCAN", "program": "dft", "known_error": "In our tests on 21 metals, its reflectance near 633 nm missed the measured one by 4 percentage points in the median, but by 19 to 28 in copper, TiN and AuAl₂, and in an earlier test by 38 in VN."}, "notes": ["The spectrum is that of independent particles, without local fields or spin–orbit coupling. The free electrons' damping isn't calculated, but taken as 0.1 eV. The transitions between bands are smeared by 0.1 eV, and their lifetimes, which would smooth peaks and dips, are left out.", "A reflectance is a flat surface's at normal incidence, and the colour is that of its mirror reflection in daylight. They and ε are means over polarisations. The film is free-standing and has that mean ε, and the sunlight is AM1.5G. The sphere is far smaller than the wavelength, and a value for a range is a mean over photon energy. The dip is the lowest clear local minimum from 390 to 750 nm, and its place is only rough.", "The lowest plasmon is taken as the first energy at which ε₁ rises through zero with an ε₂ under 2, or under 5 if that zero is sharp. The strongest peak of energy loss can lie far higher. Over 8 eV ε₁ often grazes zero, so the plasmon can be many eV wide, and another zero could have counted. Its energy hasn't been tested against measurement."], "caution": "The crystal's structure or ground state is in some doubt; see the notes after the results.", "structure": {"cell": {"a": 3.267, "c": 8.423}, "sites": [["W", "2a", 0, 0, 0], ["Al", "2a", 0, 0, 0.3271], ["Ge", "2a", 0, 0, 0.657]], "relaxed_in": "r²SCAN", "starting_structure": "a calculated one from the Alexandria database"}, "values": {"unscreened_plasma_energy_of_free_electrons_eV": 3.74, "least_unscreened_plasma_energy_over_polarisations_eV": 2.78, "polarisation_of_plasmon_and_onset": "across c", "lowest_plasmon_eV": 20.26, "interband_onset_eV": 0.49, "reflectance_percent": {"450 nm": 45, "550 nm": 39, "633 nm": 39, "650 nm": 41}, "permittivity_at_633_nm": {"ε1": 8.6, "ε2": 11}, "dip_in_reflectance": {"wavelength_nm": 590, "reflectance_percent": 37}, "interband_ε2": {"0.5 eV": 2.8, "0.75 eV": 17, "1 eV": 29, "1.25 eV": 22, "1.5 eV": 16, "2 eV": 10, "3 eV": 14, "5 eV": 21}, "colour_CIELAB": {"L*": 69, "a*": 1, "b*": -7, "C*": 7}, "sunlight_absorbed_by_an_opaque_piece_percent": 53, "daylight_through_a_10_nm_film_percent": 35, "width_of_hyperbolic_range_eV": 0.08, "absorption_of_a_small_sphere_in_water_um2_per_um3": {"400 to 700 nm": 8.4, "700 to 1350 nm": 5.3}, "mean_interband_ε2_from_800_to_2500_nm": 19}, "ground_state": {"method": "r²SCAN", "program": "dft", "energy_above_hull_meV_per_atom": 84, "magnetic_order": "none"}, "notes_on_the_results": {"notes": ["The free electrons' plasma energy is 3.74 eV (4.1 across c and 2.8 along c). The plasmon is given for light polarised across c, where the crystal conducts best. That polarisation's ε₁ first rises through zero at 0.63 eV, but with an ε₂ of 12 that is too damped to count as a plasmon. The lowest zero that is sharp, or has little loss, is the plasmon at 20.26 eV.", "Up to 8 eV, the mean ε₂ of the transitions between bands has local peaks of 30 at 1.0 eV, 20 at 2.7 eV, 21 at 4.2 eV and 21 at 4.9 eV. For light polarised across c, the ε₂ of the transitions between bands first reaches 1 at 0.49 eV. A clear window, in which it stays under 1 just above the plasmon, is looked for only where the plasmon lies under 5 eV.", "At 633 nm, depending on the polarisation, it reflects 38% across c and 42% along c, a contrast of 5 points by the unrounded values.", "Between 0.5 and 5 eV, a small sphere of it in water absorbs with its most prominent peak at 1.92 eV, where its cross-section for each volume is 9.7 μm² per μm³ and ε is 4.6 + 11i for the polarisation that absorbs most. By 5 eV that cross-section has risen further, to 24. The sphere's plasmon needs ε₁ near −3.5 and a small ε₂.", "From 0.48 eV to 0.56 eV the crystal is hyperbolic: ε₁ is negative for one polarisation and positive for another, and in both larger in size than ε₂. The loss matters least at 0.54 eV, where ε is −19 + 13i across c and 19 + 14i along c. Its lower end is set by the positive ε₁, and just beyond it ε is 9.5 + 11i along c. Its upper end is set by the negative ε₁, and just beyond it ε is −12 + 12i across c.", "The remaining notes are on the crystal's structure and ground state.", "Another structure of this formula, one built by analogy with a form of MoAlGe, in space group P3_212, lies 64 meV per atom below the crystal."]}, "run_times": {"this_property": ["r²SCAN single point with independent-particle optics (3 atoms, 1,600 k-points, 800-point k-mesh for the optics, 36 bands, k·p interpolation between the k-points): 42 s on 4 vCPUs (Intel Xeon)."]}}